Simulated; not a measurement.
{"formula": "Ta2C", "space_group": "P-3m1", "property": "dilute substitutional solute", "of": {"solute": "Ag"}, "method": {"name": "r²SCAN supercell, relaxed in a fixed cell and corrected for its strain", "program": "dft", "known_error": "In pure non-magnetic metals, plain r²SCAN missed 22 measured heats of solution by 0.13 eV on average and up to 0.5, 32 changes of volume by 0.6 Å³ and up to 3.8, with transition metals' the worst, and 18 bindings with a vacancy by 0.07 eV and up to 0.2, and all three heats at saturation were 0.3 to 0.7 eV too high; no compound was checked."}, "notes": ["One atom of Ag took the place of one of Ta or C in a supercell of 54 atoms that repeats every 9.3 Å, and the atoms were relaxed in the fixed cell. Each of two unlike sites was calculated.", "No site between the atoms was calculated. Each relaxation kept its starting symmetry, so a lower form with less would have been missed. Zero-point motion and the entropy of vibrations are left out.", "The values leave out spin–orbit coupling."], "caution": "The crystal's structure or ground state is in some doubt; see the notes after the results.", "structure": {"cell": {"a": 3.11, "c": 4.943}, "sites": [["Ta", "2d", "1/3", "2/3", 0.2534], ["C", "1a", 0, 0, 0]], "relaxed_in": "r²SCAN", "starting_structure": "a measured one from the Crystallography Open Database"}, "values": {"replaces": "Ta", "heat_of_solution_from_its_element_eV": 3.28, "chemical_potential_of_the_replaced_atom_for_that_heat_from_its_element_eV": -0.64, "heat_of_solution_at_saturation_eV": 3.28, "change_of_volume_Å3_per_solute_atom": 1.1, "strongest_binding_with_a_neighbouring_vacancy_that_is_not_rare_at_that_chemical_potential_eV": 1.59, "that_vacancy_is_of": "C"}, "ground_state": {"method": "r²SCAN", "program": "dft", "energy_above_hull_meV_per_atom": 0, "magnetic_order": "none"}, "notes_on_the_results": {"notes": ["Its heat of solution on Ta is 3.28 eV, counted from fcc Ag (space group Fm-3m). That is for the growth of the host that favours the solute most, with a chemical potential, counted from the element at 0 K, of −0.64 eV for Ta, in equilibrium with solid Ta₄C₃ from our own calculations. It would be 7.11 eV on C, in the growth that favours each. So those differences aren't site preferences. In a growth in which the host is poorest in Ta, the Ag prefers the site of Ta to that of C by 5.10 eV. In a growth in which the host is poorest in C, the Ag prefers the site of Ta to that of C by 3.19 eV. None of the compounds of Ag that were calculated would form first in that growth, so the heat at saturation is the same. The higher that is, the less dissolves.", "Relaxing moves the nearest atoms: 3 C by 0.10 Å outwards on average. By the cell's stress and the host's bulk modulus, each atom of Ag would swell the crystal by 1.1 Å³, or 8% of a mean atom's volume. The Ag has next to no moment.", "Its binding energy with a vacancy of C at 2.19 Å is 1.59 eV, so they attract. There the Ag, which is on Ta, hardly moves towards the empty site or away. With other neighbours it is 0.97 eV for Ta at 3.03 Å, 0.16 eV for Ta at 3.11 Å and −0.45 eV for Ta at 3.08 Å. Each is counted from the solute and the vacancy in cells of their own, with every cell corrected for its strain. A lone vacancy takes 2.69 eV on C and 4.81 eV on Ta, in the growth for which the heat of solution is given. A kind that takes over 0.3 eV more than the cheapest is rare, and its binding doesn't count.", "The remaining notes are on the crystal's structure and ground state.", "Learned potentials relaxed some other structures of this formula and put them higher, and DFT didn't calculate them, so one may still be lower."]}, "run_times": {"this_property": ["Choice of a supercell: 4 s on 16 vCPUs (Intel Xeon).", "r²SCAN single point, 3 runs (3 atoms, 4,374 k-points): 35 to 93 s each on 4 vCPUs, summing to 2.8 min.", "r²SCAN single point, 20 runs: from 26 s (53 atoms, 3×3×3 k-mesh, spin-polarised) to 5.7 min (53 atoms, 243 k-points) on 16 vCPUs (AMD EPYC), summing to 34 min.", "r²SCAN relaxation in a fixed cell, 16 runs (3×3×3 k-mesh): from 18 s (54 atoms, 4 steps) to 89 s (53 atoms, 6 steps) on 16 vCPUs (AMD EPYC), summing to 12 min.", "Together these used 13 vCPU-hours.", "Its runs, timed or not, include those on the perfect crystal, but not any shared ones behind its elements' energies and its competing phases."]}}